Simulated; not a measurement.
{"formula": "K2Ce2S5", "space_group": "Cmce", "property": "band gap", "method": {"name": "HSE06, without phonons or spin–orbit coupling, but for the values that name the coupling", "program": "dft", "known_error": "In our three tests on gaps that end in an empty f level, HSE06 without spin–orbit coupling lay 0 to 1.1 eV above the measured optical gap."}, "notes": ["The change that spin–orbit coupling makes to the gap is from HSE06 made self-consistent with it.", "Coordinates of k are in the reciprocal axes of the conventional cell.", "The remaining notes are on the crystal's structure and ground state.", "r²SCAN leaves the 4f electron of trivalent Ce at the Fermi level, which can make an insulator a metal. A partly filled 4f shell has several states in r²SCAN, and a calculation can end in one that is up to 0.1 eV per atom above the lowest."], "caution": "The crystal's structure or ground state is in some doubt; see the notes after the results.", "values": {"band_gap_eV": 1.46, "gap_type": "direct", "valence_top_at": "zone-boundary point k = (1, 0, 0)", "conduction_bottom_at": "zone-boundary point k = (1, 0, 0)", "least_direct_gap_eV": 1.46, "band_gap_with_spin_orbit_eV": 1.3, "valence_top_with_spin_orbit_at": "Γ", "conduction_bottom_with_spin_orbit_at": "Γ", "least_direct_gap_with_spin_orbit_eV": 1.3}, "structure": {"cell": {"a": 15.217, "b": 7.684, "c": 7.688}, "sites": [["K", "8d", 0.2058, 0, 0], ["Ce", "8f", 0, 0.1651, 0.3351], ["S", "4a", 0, 0, 0], ["S", "16g", 0.1139, 0.1453, 0.6449]], "relaxed_in": "r²SCAN+rVV10", "starting_structure": "a calculated one from the Alexandria database"}, "ground_state": {"method": "r²SCAN+rVV10", "program": "dft", "energy_above_hull_meV_per_atom": 41, "band_gap_eV": 0.7, "magnetic_order": "none"}, "notes_on_the_results": {"notes": ["The remaining notes are on the crystal's structure and ground state.", "Its Ce comes out tetravalent, with no moment, which is doubtful in a compound without N, O, F or Cl: in our tests Ce was trivalent in all 30 such compounds that had a gap and a measured structure, though most of their formulas ask for that. So the real crystal, if it exists, may have moments on Ce, and then a narrower gap or none, whatever the method's usual error."]}, "run_times": {"this_property": ["HSE06 single point with band energies, 2 runs (18 atoms): 3.3 min (3×3×3 k-mesh, bands at 5 k-points) and 4.8 min (36 k-points, bands at 3 k-points) on 16 vCPUs.", "r²SCAN+SOC single point with band energies (18 atoms, 36 k-points, with a search for the band edges over many further k-points): 31 s on 16 vCPUs (Intel Xeon).", "HSE06+SOC single point with band energies (18 atoms, 3×3×3 k-mesh, bands at 1 k-point): 13 min on 16 vCPUs (AMD EPYC).", "r²SCAN single point, 2 runs (18 atoms): 16 s (3×3×3 k-mesh) and 33 s (90 k-points) on 4 vCPUs (Intel Xeon).", "r²SCAN single point with band energies (18 atoms, 48 k-points, bands at 77 k-points): 24 s on 16 vCPUs (Intel Xeon).", "r²SCAN single point with band energies (18 atoms, 48 k-points, bands at 9 k-points): 30 s on 4 vCPUs (Intel Xeon).", "Together these used 6.0 vCPU-hours."]}}